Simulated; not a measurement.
{"formula": "SrGa2O4", "space_group": "P2_1/c", "property": "the electronic and static permittivities, Born charges and optical vibrations at Γ", "method": {"name": "the dielectric response, starting from the crystal as relaxed in r²SCAN+D4", "program": "our DFT code", "run_in": "r²SCAN+D4", "as_run": ["Our DFT code calculated the response to a field by perturbation theory in r²SCAN, and the vibrations at Γ from displacements in r²SCAN+D4, for the relaxed crystal."], "by_quantity": ["birefringence: r²SCAN, of the electrons alone, at long wavelengths; in size", "electronic permittivity: r²SCAN", "refractive index: r²SCAN, of the electrons alone, at long wavelengths"], "in_general": "Perturbation theory gives the electronic permittivity and, except in most magnets, the Born charges. Where it can't take the ground state's functional, another stands in. Harmonic vibrations give the ions' part. Against measurements, r²SCAN's electronic permittivity was typically 5% off (HSE06's 2%), at worst 31% high or 66% low, and the top frequency 3%. Across 120 crystals, r²SCAN's static permittivity was typically 4% off below 20, and 21% above. Our DFT code gives the electrons' response and force constants. A repeat uses VASP. Our own scripts take slopes where runs give only forces or Berry phases, impose symmetry and sum rules, find the modes, and apply Gonze and Lee's formulas."}, "notes": ["Our DFT code calculated the response to a field by perturbation theory in r²SCAN, and the vibrations at Γ from displacements in r²SCAN+D4, for the relaxed crystal."], "structure": {"cell": {"a": 8.342, "b": 8.959, "c": 10.665, "beta": 93.97}, "sites": [["Sr", "4e", 0.0055, 0.2107, 0.369], ["Sr", "4e", 0.4635, 0.7366, 0.1516], ["Ga", "4e", 0.1776, 0.055, 0.1401], ["Ga", "4e", 0.2209, 0.5645, 0.3699], ["Ga", "4e", 0.294, 0.1083, 0.6208], ["Ga", "4e", 0.3038, 0.5948, 0.8903], ["O", "4e", 0.0219, 0.0129, 0.8202], ["O", "4e", 0.151, 0.2434, 0.0764], ["O", "4e", 0.2159, 0.5642, 0.0419], ["O", "4e", 0.2253, 0.7497, 0.2923], ["O", "4e", 0.2608, 0.5864, 0.5396], ["O", "4e", 0.2826, 0.0797, 0.2985], ["O", "4e", 0.3537, 0.0576, 0.7856], ["O", "4e", 0.4903, 0.1619, 0.5663]], "relaxed_in": "r²SCAN+D4", "starting_structure": "a calculated one from the Materials Project"}, "values": {"electronic_permittivity": "3.18 (in r²SCAN)", "static_permittivity": 9.7, "refractive_index": "1.783 (in r²SCAN)", "birefringence": "0.039 (in r²SCAN)", "lowest_optical_vibration_at_Γ_in_cm⁻¹": 52, "highest_vibration_at_Γ_without_the_longitudinal_shift_in_cm⁻¹": 774, "highest_vibration_at_Γ_with_the_longitudinal_shift_in_cm⁻¹": 786}, "notes_on_the_results": {"notes": ["Electronic permittivity ε∞, with the ions held: 3.20 along b, and from 3.10 to 3.24 in the plane of a and c, with a mean of 3.18. Well below the gap and above the vibrations, the mean gives a refractive index of 1.783, and the birefringence is 0.039.", "Born charges in e, as means over directions, with their range over an element's sites: Sr +2.48, Ga +2.66 to +2.69, O −1.98 to −1.93.", "Static permittivity, with the ions free and the cell held: 10.1 along b, and from 8.38 to 10.7 in the plane of a and c, with a mean of 9.72. Of the 6.54 that the ions add to the mean, 0.42 comes from the vibration at 133 cm⁻¹ (kinetic energy 39% Ga, 32% O and 29% Sr). The lowest vibration that adds 0.1 or more is at 67 cm⁻¹ (57% Sr, 25% O and 18% Ga), and adds 0.25. The polar vibrations' mean frequency, weighted by what each adds and taken over inverse squares, is 144 cm⁻¹. That leaves out those under 67 cm⁻¹, which together add only 0.07.", "Optical vibrations at Γ, without the longitudinal shift, run from 52 to 774 cm⁻¹, and number 165. The lowest one's kinetic energy is 40% Sr, 32% Ga and 28% O, and the highest one's 94% O. With the field that a long polar wave brings, the highest frequency in any direction is 786 cm⁻¹."]}, "run_times": {"this_calculation": ["Our DFT code, r²SCAN+D4 finite-difference Γ-point phonons with their ground state (56 atoms, 12 k-points): 19 min on 16 vCPUs (AMD EPYC).", "Our DFT code, r²SCAN DFPT permittivity and Born charges with their ground state (56 atoms, 12 k-points, 12-point k-mesh for the density and further k-points of its own for the field's response): 2.0 min on 16 vCPUs (AMD EPYC).", "Together these used 5.6 vCPU-hours."]}}